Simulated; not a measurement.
{"series": "The ions of TaHₙCl2, in the gas", "what_changes": "the number of H ligands, n", "about": "These values are gathered from the members' own records, and the series may have further members that aren't given here. A pair of members is compared in the methods that have both. The methods disagree on it if two put it in opposite orders, each by more than any stated margin, and it's otherwise too close to tell if one is within that margin. Signs are counted likewise. A percentage is null where the mean size is within the margin. Agreement between methods doesn't show that they're right.", "quantities": [{"quantity": "the vertical ionisation energy, in eV", "methods_and_checks": ["Single points in PySCF, in a triple-zeta basis with diffuse functions (quadruple zeta for CCSD(T)), on ωB97X-D3(BJ) structures, with a shared spin–orbit shift and, unless the value is vertical, zero-point energy. A member may never have been made. The check that follows covers only the members that are marked as within it. On 24 measured vertical ionisation energies of transition metals' compounds (d⁰ and d¹⁰ halides and oxides, metallocenes and two carbonyls), ωB97M-V is off by a mean of 0.22 eV (2.3%), which passes the limit of 5% that was set beforehand, as do its trends."], "members": [{"member": "TaCl2", "note": "The methods disagree on the spin of TaCl2: the doublet is lower in ωB97M-V, by up to 0.03 eV. The relaxed TaCl2 is taken as the quartet in every method.", "ωB97M-V": 8.09, "PBE0-D3(BJ)": 8.14, "r²SCAN-D4": 8.08, "B2GP-PLYP-D3(BJ)": 8.01, "CCSD(T)": 8.09}, {"member": "TaHCl2", "ωB97M-V": 8.1, "PBE0-D3(BJ)": 8.1, "r²SCAN-D4": 8.04, "B2GP-PLYP-D3(BJ)": 7.99, "CCSD(T)": 8.05}, {"member": "TaH2Cl2", "ωB97M-V": 8.03, "PBE0-D3(BJ)": 7.96, "r²SCAN-D4": 7.9, "B2GP-PLYP-D3(BJ)": 7.88, "CCSD(T)": 7.92}], "agreement": {"margin": 0.05, "all methods": {"on_each_member's_sign": {"agree": 3, "disagree": 0}, "on_each_pair's_order": {"agree": 2, "disagree": 0, "too_close_to_tell": 1}}, "PBE0-D3(BJ) against ωB97M-V": {"on_each_member's_sign": {"agree": 3, "disagree": 0}, "on_each_pair's_order": {"agree": 2, "disagree": 0, "too_close_to_tell": 1}, "mean_difference": -0.00667, "mean_absolute_difference_as_percent_of_the_mean_size": 0.5, "mean_absolute_difference_in_changes_between_members_as_percent_of_their_mean_size": null}, "r²SCAN-D4 against ωB97M-V": {"on_each_member's_sign": {"agree": 3, "disagree": 0}, "on_each_pair's_order": {"agree": 2, "disagree": 0, "too_close_to_tell": 1}, "mean_difference": -0.0667, "mean_absolute_difference_as_percent_of_the_mean_size": 0.8, "mean_absolute_difference_in_changes_between_members_as_percent_of_their_mean_size": null}, "B2GP-PLYP-D3(BJ) against ωB97M-V": {"on_each_member's_sign": {"agree": 3, "disagree": 0}, "on_each_pair's_order": {"agree": 2, "disagree": 0, "too_close_to_tell": 1}, "mean_difference": -0.113, "mean_absolute_difference_as_percent_of_the_mean_size": 1.4, "mean_absolute_difference_in_changes_between_members_as_percent_of_their_mean_size": null}, "CCSD(T) against ωB97M-V": {"on_each_member's_sign": {"agree": 3, "disagree": 0}, "on_each_pair's_order": {"agree": 2, "disagree": 0, "too_close_to_tell": 1}, "mean_difference": -0.0533, "mean_absolute_difference_as_percent_of_the_mean_size": 0.7, "mean_absolute_difference_in_changes_between_members_as_percent_of_their_mean_size": null}}}, {"quantity": "the adiabatic ionisation energy, in eV", "methods_and_checks": ["Single points in PySCF, in a triple-zeta basis with diffuse functions (quadruple zeta for CCSD(T)), on ωB97X-D3(BJ) structures, with a shared spin–orbit shift and, unless the value is vertical, zero-point energy. A member may never have been made. Each ion has the lowest form that any start reached. Other isomers weren't searched for, and may lie lower. The check that follows covers only the members that are marked as within it. On 23 measured adiabatic ionisation energies of transition metals' compounds (small oxides, carbonyls, Cp compounds and three monofluorides), ωB97M-V is off by a mean of 0.22 eV (2.9%), which passes the limit of 5% that was set beforehand, as do its trends."], "members": [{"member": "TaCl2", "note": "The methods disagree on the spin of TaCl2: the doublet is lower in ωB97M-V, by up to 0.03 eV. The relaxed TaCl2 is taken as the quartet in every method.", "ωB97M-V": 7.72, "PBE0-D3(BJ)": 7.76, "r²SCAN-D4": 7.7, "B2GP-PLYP-D3(BJ)": 7.7, "CCSD(T)": 7.82}, {"member": "TaHCl2", "ωB97M-V": 7.83, "PBE0-D3(BJ)": 7.81, "r²SCAN-D4": 7.76, "B2GP-PLYP-D3(BJ)": 7.75, "CCSD(T)": 7.85}, {"member": "TaH2Cl2", "ωB97M-V": 7.78, "PBE0-D3(BJ)": 7.7, "r²SCAN-D4": 7.65, "B2GP-PLYP-D3(BJ)": 7.65, "CCSD(T)": 7.73}], "agreement": {"margin": 0.05, "all methods": {"on_each_member's_sign": {"agree": 3, "disagree": 0}, "on_each_pair's_order": {"agree": 0, "disagree": 1, "too_close_to_tell": 2}}, "PBE0-D3(BJ) against ωB97M-V": {"on_each_member's_sign": {"agree": 3, "disagree": 0}, "on_each_pair's_order": {"agree": 0, "disagree": 1, "too_close_to_tell": 2}, "mean_difference": -0.02, "mean_absolute_difference_as_percent_of_the_mean_size": 0.6, "mean_absolute_difference_in_changes_between_members_as_percent_of_their_mean_size": 109.1}, "r²SCAN-D4 against ωB97M-V": {"on_each_member's_sign": {"agree": 3, "disagree": 0}, "on_each_pair's_order": {"agree": 1, "disagree": 0, "too_close_to_tell": 2}, "mean_difference": -0.0733, "mean_absolute_difference_as_percent_of_the_mean_size": 0.9, "mean_absolute_difference_in_changes_between_members_as_percent_of_their_mean_size": 100.0}, "B2GP-PLYP-D3(BJ) against ωB97M-V": {"on_each_member's_sign": {"agree": 3, "disagree": 0}, "on_each_pair's_order": {"agree": 0, "disagree": 0, "too_close_to_tell": 3}, "mean_difference": -0.0767, "mean_absolute_difference_as_percent_of_the_mean_size": 1.0, "mean_absolute_difference_in_changes_between_members_as_percent_of_their_mean_size": 100.0}, "CCSD(T) against ωB97M-V": {"on_each_member's_sign": {"agree": 3, "disagree": 0}, "on_each_pair's_order": {"agree": 0, "disagree": 1, "too_close_to_tell": 2}, "mean_difference": 0.0233, "mean_absolute_difference_as_percent_of_the_mean_size": 0.7, "mean_absolute_difference_in_changes_between_members_as_percent_of_their_mean_size": 136.4}}}, {"quantity": "the adiabatic electron affinity, in eV", "methods_and_checks": ["Single points in PySCF, in a triple-zeta basis with diffuse functions (quadruple zeta for CCSD(T)), on ωB97X-D3(BJ) structures, with a shared spin–orbit shift and, unless the value is vertical, zero-point energy. A member may never have been made. Each ion has the lowest form that any start reached. Other isomers weren't searched for, and may lie lower. The check that follows covers only the members that are marked as within it. On 36 measured adiabatic electron affinities of transition metals' compounds (mostly oxides and carbonyls, with only two halides), ωB97M-V is off by a mean of 0.20 eV (9.8%), which passes the limit of 12% that was set beforehand, as do its trends."], "members": [{"member": "TaCl2", "note": "The methods disagree on the spin of TaCl2: the doublet is lower in ωB97M-V, by up to 0.03 eV. The relaxed TaCl2 is taken as the quartet in every method. The methods disagree on the spin of TaCl2⁻: the singlet is lower in r²SCAN-D4, by up to 0.10 eV. The relaxed TaCl2⁻ is taken as the triplet in every method.", "ωB97M-V": 1.7, "PBE0-D3(BJ)": 1.34, "r²SCAN-D4": 1.2, "B2GP-PLYP-D3(BJ)": 1.56, "CCSD(T)": 1.62}, {"member": "TaHCl2", "note": "The doublet of TaHCl2⁻ lies too close to its quartet to be sure of its spin.", "ωB97M-V": 1.09, "PBE0-D3(BJ)": 1.14, "r²SCAN-D4": 1.1, "B2GP-PLYP-D3(BJ)": 1.01, "CCSD(T)": 1.07}, {"member": "TaH2Cl2", "ωB97M-V": 1.43, "PBE0-D3(BJ)": 1.39, "r²SCAN-D4": 1.37, "B2GP-PLYP-D3(BJ)": 1.29, "CCSD(T)": 1.36}], "agreement": {"margin": 0.05, "all methods": {"on_each_member's_sign": {"agree": 3, "disagree": 0}, "on_each_pair's_order": {"agree": 2, "disagree": 1}}, "PBE0-D3(BJ) against ωB97M-V": {"on_each_member's_sign": {"agree": 3, "disagree": 0}, "on_each_pair's_order": {"agree": 2, "disagree": 0, "too_close_to_tell": 1}, "mean_difference": -0.117, "mean_absolute_difference_as_percent_of_the_mean_size": 10.7, "mean_absolute_difference_in_changes_between_members_as_percent_of_their_mean_size": 67.2}, "r²SCAN-D4 against ωB97M-V": {"on_each_member's_sign": {"agree": 3, "disagree": 0}, "on_each_pair's_order": {"agree": 2, "disagree": 1}, "mean_difference": -0.183, "mean_absolute_difference_as_percent_of_the_mean_size": 13.5, "mean_absolute_difference_in_changes_between_members_as_percent_of_their_mean_size": 83.6}, "B2GP-PLYP-D3(BJ) against ωB97M-V": {"on_each_member's_sign": {"agree": 3, "disagree": 0}, "on_each_pair's_order": {"agree": 3, "disagree": 0}, "mean_difference": -0.12, "mean_absolute_difference_as_percent_of_the_mean_size": 8.5, "mean_absolute_difference_in_changes_between_members_as_percent_of_their_mean_size": 9.8}, "CCSD(T) against ωB97M-V": {"on_each_member's_sign": {"agree": 3, "disagree": 0}, "on_each_pair's_order": {"agree": 3, "disagree": 0}, "mean_difference": -0.0567, "mean_absolute_difference_as_percent_of_the_mean_size": 4.0, "mean_absolute_difference_in_changes_between_members_as_percent_of_their_mean_size": 9.8}}}, {"quantity": "the peak of the total cross section for ionisation by electrons, in Å²", "methods_and_checks": ["The binary-encounter-Bethe (BEB) model, on PySCF's Hartree–Fock orbitals with its threshold moved to DFT's ionisation energy, or on G₀W₀'s levels from ωB97X-D3(BJ). Both have core potentials beyond Ne. On 1 measured peak cross section of a transition metal's compound, BEB on Hartree–Fock's levels is off by 0.30 Å² (2.0%), but that is too few to judge."], "members": [{"member": "TaCl2", "note": "The methods disagree on the spin of TaCl2: the doublet is lower in ωB97M-V, by up to 0.03 eV. The relaxed TaCl2 is taken as the quartet in every method.", "BEB on Hartree–Fock's levels": 11.5, "BEB on G₀W₀'s levels": 12.5}, {"member": "TaHCl2", "BEB on Hartree–Fock's levels": 11.2, "BEB on G₀W₀'s levels": 12.6}, {"member": "TaH2Cl2", "BEB on Hartree–Fock's levels": 11.2, "BEB on G₀W₀'s levels": 12.6}], "agreement": {"BEB on G₀W₀'s levels against BEB on Hartree–Fock's levels": {"on_each_member's_sign": {"agree": 3, "disagree": 0}, "on_each_pair's_order": {"agree": 0, "disagree": 2, "too_close_to_tell": 1}, "mean_difference": 1.27, "mean_absolute_difference_as_percent_of_the_mean_size": 11.2, "mean_absolute_difference_in_changes_between_members_as_percent_of_their_mean_size": 133.3}}}, {"quantity": "the mean static electronic polarisability, in Å³", "methods_and_checks": ["ωB97M-V without its VV10 term, in PySCF, with all electrons in x2c-TZVPPall and diffuse functions. The polarisability is the electronic part alone, from the dipole in small static fields. The check that follows covers only the members that are marked as within it. On 16 measured polarisabilities (of hydrides, halides, three metallocenes and OsO4), ωB97M-V is off by a mean of 0.31 Å³ (3.6%), which passes the limit of 6% that was set beforehand, as do its trends."], "members": [{"member": "TaCl2", "note": "The methods disagree on the spin of TaCl2: the doublet is lower in ωB97M-V, by up to 0.03 eV. The relaxed TaCl2 is taken as the quartet in every method.", "ωB97M-V": 11.2}, {"member": "TaHCl2", "ωB97M-V": 10.9}, {"member": "TaH2Cl2", "ωB97M-V": 10.8}]}]}